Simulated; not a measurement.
{"formula": "Sr2Al2Si3", "space_group": "C2/m", "property": "Bader charges", "method": {"name": "r²SCAN, with Bader's analysis of the density", "program": "our DFT code", "known_error": "In our tests on over 100 crystals, our DFT code's and VASP's mean charges of an element differed by 0.01 e in the median, and by about 0.3 e at most, in perchlorates, where our DFT code's match a calculation with all the electrons."}, "notes": ["Sites are numbered by element in the order of the structure's list, and are given only where an element's atoms differ by 0.05 e or more.", "A Bader charge is not an oxidation state: in a salt it's usually smaller, and in an alloy it also counts how the atoms share the space.", "Our own script averages the atoms' charges, and gives any maximum of the density on a bond between two like atoms of a non-metal or metalloid to those atoms.", "Electrons between the atoms, as in an electride, count as an atom's unless the density has a maximum there."], "structure": {"cell": {"a": 16.706, "b": 4.174, "c": 12.089, "beta": 125.46}, "sites": [["Sr", "4i", 0.1185, 0, 0.4591], ["Sr", "4i", 0.2323, 0, 0.8385], ["Al", "4i", 0.0816, 0, 0.1414], ["Al", "4i", 0.4671, 0, 0.1943], ["Si", "4i", 0.1039, 0, 0.9511], ["Si", "4i", 0.3522, 0, 0.715], ["Si", "4i", 0.4371, 0, 0.3857]], "relaxed_in": "r²SCAN", "starting_structure": "a calculated one from the Alexandria database"}, "values": {"mean_charges_e": {"Sr": 1.37, "Al": 1.69, "Si": -2.04}, "charges_of_unlike_sites_e": {"Al1": 1.75, "Al2": 1.63, "Si1": -2.43, "Si2": -2.31, "Si3": -1.39}, "mean_basin_volumes_Å3": {"Sr": 20.1, "Al": 9.7, "Si": 37.3}}, "ground_state": {"method": "r²SCAN", "program": "our DFT code", "energy_above_hull_meV_per_atom": 50, "magnetic_order": "none"}, "run_times": {"this_property": ["Our DFT code, r²SCAN single point with Bader charges (14 atoms, 288 k-points): 14 s on 16 vCPUs (AMD EPYC)."]}}